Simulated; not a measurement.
{"material": "amorphous SiO₂/largely crystalline HfO₂ with an oxide layer of 50% Nb and 50% Tl", "family": "dipole layers between amorphous silica and largely crystalline hafnia", "design": {"dopant": "Nb", "codopant": "Tl", "share": 50}, "added_cations_1e14_per_cm2": {"Nb": 3.63, "Tl": 3.63}, "method": "Learned potentials made this structure. NEP89 quenched the two films, and PET-MAD relaxed them, and then, with every mass set to 25 u, melted the middle of the stack at 5000 K, held it at 3200 K for 4.5 ps, cooled it to 1400 K in 9 ps and then to 100 K, and relaxed it. r²SCAN at 500 eV (PAW, Γ point, dipole correction) then relaxed it for up to 12 steps, towards 0.12 eV/Å. Atoms tagged 0 stayed where the potentials put them, and those tagged 2 moved as one body. The undoped stacks' and crystalline oxides' values were calculated beforehand in the DFT code, with the same PAW files. A threshold shift is the vacuum step of a blank, which is the same stack with a layer of HfO₂, less this stack's.", "check_against_measurements": "This method missed its check: for six elements, differences between mean shifts were 0.32 V off, where 0.25 was allowed and predicting no change gives 0.44. That supports a large change's direction, and not its size. The other quantities are unchecked. No measured shift was compared for Nb. No measured shift was compared for Tl.", "limits": "There is no silicon channel, gate metal or fixed charge, and the layer was put at the interface by hand. The potentials have no explicit long-range electrostatics. PET-MAD's energies favour large dipoles more than r²SCAN's do, so it probably exaggerates differences between layers. The slab's free faces can set its gap. The melt's height is fixed by an assumed volume for each oxide, which the added thickness mostly repeats.", "note": "This is one small glass. Its step scatters from glass to glass by 0.6 to 1.2 V, depending on the layer, so only the mean of many is a prediction. A state's shares are as the DFT code divides it among the atoms, and another division would give other shares.", "zero_of_the_shifts": "The blank only adds HfO₂ to HfO₂, which should shift nothing, yet its vacuum step lies 0.26 ± 0.05 V from that of the stack with no layer, for an unknown cause. So the zero of these shifts is unsure by about that much, and those from the blank were mostly more negative than the measured ones.", "threshold_shift_of_all_cells_V": {"mean": -0.577, "standard_error": 0.077, "cells": 125, "mean_from_the_stack_with_no_layer": -0.313}, "r2SCAN": {"vacuum_step_hafnia_less_silica_eV": -2.216, "slab_gap_eV": 2.213, "highest_filled_state_shares": {"Si": 0.03, "O": 0.6, "Hf": 0.0, "Tl": 0.36, "Nb": 0.01}, "lowest_empty_state_shares": {"Si": 0.0, "O": 0.33, "Hf": 0.07, "Tl": 0.03, "Nb": 0.56}, "threshold_shift_V": 0.949, "largest_force_left_eV_per_angstrom": 0.102, "dopants": {"Nb": {"effective_coordination_number": 4.33, "oxygen_bond_angstrom": 1.918, "share_of_its_oxygens_on_Si": 0.16, "share_of_its_oxygens_on_Hf": 0.79}, "Tl": {"effective_coordination_number": 3.76, "oxygen_bond_angstrom": 2.63, "share_of_its_oxygens_on_Si": 0.75, "share_of_its_oxygens_on_Hf": 0.31}}, "Si_O_Si_bridges": 44, "oxygens_on_one_Si": 8, "O_O_bonds": 0}, "structure_from_the_learned_potentials": {"cell_angstrom": [10.5, 10.5, 29.0], "elements": "Si O Si O O O O O O Si O O Si O O O Si O O O Si O O O Si O O O O O Si O Si Si Si Si Si Si O O O O O Si Si O O O Si O O Si O Si Si O O Si O Si O O O O Si O O O O O Si O O O O Hf O O O O Hf O O Hf O Hf Hf O O O O O Hf O Hf O Hf O Hf Hf Hf O Hf O Hf O Hf O Hf O O Hf O O Hf O Hf O O O O O O Hf Hf Hf Hf O O O O Hf O O O O O O O O O Hf O O O Tl O O Tl Nb Tl Nb O O O O O O O O Tl O Nb Nb", "tags": "11010110011110111000000011111010111100011100100100101001100110111001000112222112122212121111211211121212221122211211221112111221122222221111221211111111111111111111", "positions_angstrom": [[8.881, 4.74, 13.309], [7.678, 4.143, 12.391], [9.562, 9.841, 6.319], [3.59, 0.37, 9.775], [8.583, 8.67, 5.711], [9.508, 3.396, 10.736], [0.721, 1.953, 12.096], [3.155, 3.699, 7.875], [9.185, 4.072, 5.615], [4.31, 7.19, 13.444], [1.288, 9.674, 9.868], [10.185, 1.196, 9.632], [8.267, 8.021, 9.296], [2.905, 9.26, 7.607], [6.809, 7.884, 14.987], [5.352, 3.59, 9.241], [2.824, 9.607, 9.224], [1.441, 1.63, 7.31], [7.373, 2.01, 5.794], [2.531, 6.176, 7.324], [7.741, 3.559, 6.246], [5.068, 5.57, 7.604], [2.299, 7.861, 5.384], [6.284, 1.317, 8.066], [6.292, 9.202, 14.185], [1.439, 3.033, 9.668], [9.47, 9.067, 9.053], [5.688, 6.3, 13.312], [9.537, 10.058, 11.434], [8.574, 0.166, 7.336], [8.346, 9.037, 11.848], [7.752, 3.458, 7.901], [2.715, 6.876, 10.658], [6.61, 2.72, 8.866], [6.61, 6.31, 14.671], [8.172, 2.837, 11.487], [7.122, 0.737, 6.809], [2.515, 6.272, 5.707], [0.587, 4.054, 7.33], [6.315, 10.376, 15.274], [8.142, 5.701, 14.474], [3.258, 5.629, 9.751], [2.121, 0.061, 5.406], [1.067, 1.28, 5.741], [9.991, 6.646, 11.241], [4.037, 5.784, 5.23], [10.129, 0.573, 5.407], [1.067, 6.847, 10.862], [3.575, 5.255, 8.159], [0.416, 9.106, 6.831], [5.709, 5.43, 15.681], [7.108, 8.424, 6.41], [9.963, 5.449, 12.34], [5.492, 5.781, 6.044], [1.964, 9.177, 6.281], [7.429, 8.602, 10.573], [3.282, 8.207, 9.973], [1.657, 3.068, 8.046], [7.347, 8.009, 7.97], [0.268, 2.384, 10.604], [9.042, 6.668, 9.892], [6.373, 9.893, 6.251], [3.328, 6.864, 12.201], [3.6, 6.854, 14.902], [10.263, 10.135, 9.96], [0.985, 2.749, 5.032], [1.237, 5.369, 5.159], [7.201, 2.265, 10.355], [6.233, 7.219, 5.778], [6.572, 4.59, 5.718], [0.334, 4.105, 5.729], [9.281, 7.754, 12.249], [0.716, 2.123, 16.222], [2.358, 8.195, 22.147], [0.594, 3.262, 23.962], [4.106, 7.082, 22.434], [5.852, 5.675, 21.948], [0.722, 9.453, 19.365], [4.163, 9.71, 19.625], [7.611, 0.455, 23.899], [6.016, 0.045, 19.708], [4.102, 3.266, 23.961], [0.601, 0.453, 23.905], [4.1, 1.831, 22.436], [8.146, 4.112, 17.113], [0.606, 7.079, 22.441], [9.263, 5.47, 19.956], [7.598, 3.264, 23.958], [9.643, 3.668, 19.309], [3.985, 4.394, 20.206], [2.357, 1.411, 18.158], [4.082, 1.647, 20.222], [9.349, 4.414, 23.536], [0.957, 0.327, 14.348], [7.635, 2.926, 18.749], [2.345, 0.418, 21.951], [9.508, 0.133, 19.795], [3.51, 1.12, 15.418], [10.004, 1.768, 13.953], [2.348, 4.414, 23.536], [2.458, 0.148, 19.824], [5.85, 2.946, 22.141], [0.707, 7.959, 17.71], [4.099, 5.705, 23.902], [0.596, 1.828, 22.434], [4.113, 8.514, 23.962], [5.687, 5.411, 19.841], [0.618, 6.54, 20.337], [5.851, 4.415, 23.53], [7.606, 8.514, 23.96], [5.857, 8.198, 22.139], [7.758, 0.15, 16.741], [0.233, 4.5, 17.03], [9.349, 5.674, 21.955], [2.461, 5.809, 19.839], [6.379, 9.161, 17.913], [9.359, 9.667, 23.531], [9.36, 8.196, 22.147], [7.472, 4.425, 20.142], [1.924, 3.931, 19.046], [7.776, 9.52, 19.985], [0.611, 8.511, 23.968], [5.698, 3.666, 18.569], [3.779, 3.021, 18.763], [0.528, 2.727, 18.176], [7.602, 1.83, 22.43], [5.859, 9.664, 23.531], [7.525, 6.877, 20.048], [9.04, 9.185, 17.656], [5.854, 0.422, 21.948], [7.597, 5.707, 23.908], [7.606, 7.081, 22.435], [4.103, 0.455, 23.904], [2.348, 2.942, 22.15], [9.355, 0.421, 21.944], [2.343, 5.67, 21.952], [1.675, 9.392, 16.721], [0.597, 1.476, 20.213], [4.102, 6.855, 20.381], [9.621, 6.584, 18.322], [0.6, 5.703, 23.913], [2.358, 9.664, 23.536], [7.581, 1.57, 20.33], [9.348, 2.949, 22.142], [8.509, 1.763, 12.643], [4.158, 2.702, 10.896], [5.143, 6.396, 18.091], [4.843, 8.763, 13.519], [2.816, 0.166, 12.208], [9.313, 5.474, 16.515], [5.449, 2.391, 14.677], [4.099, 5.946, 16.645], [7.387, 9.531, 13.024], [9.209, 1.352, 18.18], [9.696, 3.759, 14.299], [2.332, 6.753, 17.933], [3.565, 4.257, 16.934], [6.535, 1.216, 17.996], [10.434, 7.095, 16.028], [8.817, 0.959, 15.352], [0.985, 8.108, 14.024], [7.636, 6.714, 17.005], [7.683, 7.938, 18.359], [1.884, 0.648, 15.959]]}, "structure_after_r2SCAN": {"cell_angstrom": [10.5, 10.5, 29.0], "elements": "Si O Si O O O O O O Si O O Si O O O Si O O O Si O O O Si O O O O O Si O Si Si Si Si Si Si O O O O O Si Si O O O Si O O Si O Si Si O O Si O Si O O O O Si O O O O O Si O O O O Hf O O O O Hf O O Hf O Hf Hf O O O O O Hf O Hf O Hf O Hf Hf Hf O Hf O Hf O Hf O Hf O O Hf O O Hf O Hf O O O O O O Hf Hf Hf Hf O O O O Hf O O O O O O O O O Hf O O O Tl O O Tl Nb Tl Nb O O O O O O O O Tl O Nb Nb", "tags": "11010110011110111000000011111010111100011100100100101001100110111001000112222112122212121111211211121212221122211211221112111221122222221111221211111111111111111111", "positions_angstrom": [[8.942, 4.657, 13.105], [7.714, 4.026, 12.27], [9.562, 9.841, 6.319], [3.648, 0.346, 9.733], [8.583, 8.67, 5.711], [9.505, 3.26, 10.619], [0.78, 1.959, 12.068], [3.155, 3.699, 7.875], [9.185, 4.072, 5.615], [4.393, 7.064, 13.287], [1.373, 9.579, 9.908], [10.287, 1.085, 9.623], [8.316, 7.957, 9.242], [2.905, 9.26, 7.607], [6.751, 7.735, 14.902], [5.41, 3.623, 9.259], [2.885, 9.572, 9.212], [1.441, 1.63, 7.31], [7.373, 2.01, 5.794], [2.531, 6.176, 7.324], [7.741, 3.559, 6.246], [5.068, 5.57, 7.604], [2.299, 7.861, 5.384], [6.284, 1.317, 8.066], [6.299, 9.055, 14.062], [1.462, 3.018, 9.661], [9.535, 8.995, 9.036], [5.788, 6.238, 13.082], [9.614, 9.944, 11.436], [8.574, 0.166, 7.336], [8.425, 8.902, 11.794], [7.752, 3.458, 7.901], [2.753, 6.843, 10.58], [6.623, 2.702, 8.862], [6.688, 6.173, 14.466], [8.206, 2.694, 11.414], [7.122, 0.737, 6.809], [2.515, 6.272, 5.707], [0.587, 4.054, 7.33], [6.351, 10.241, 15.124], [8.229, 5.699, 14.159], [3.294, 5.569, 9.742], [2.121, 0.061, 5.406], [1.067, 1.28, 5.741], [10.046, 6.53, 11.08], [4.037, 5.784, 5.23], [10.129, 0.573, 5.407], [1.111, 6.802, 10.727], [3.575, 5.255, 8.159], [0.416, 9.106, 6.831], [5.818, 5.141, 15.347], [7.108, 8.424, 6.41], [10.057, 5.281, 12.122], [5.492, 5.781, 6.044], [1.964, 9.177, 6.281], [7.491, 8.511, 10.53], [3.377, 8.158, 9.92], [1.657, 3.068, 8.046], [7.347, 8.009, 7.97], [0.31, 2.312, 10.564], [9.082, 6.568, 9.755], [6.373, 9.893, 6.251], [3.336, 6.765, 12.114], [3.714, 6.654, 14.73], [10.347, 10.029, 9.964], [0.985, 2.749, 5.032], [1.237, 5.369, 5.159], [7.191, 2.141, 10.324], [6.233, 7.219, 5.778], [6.572, 4.59, 5.718], [0.334, 4.105, 5.729], [9.344, 7.591, 12.134], [0.816, 1.862, 15.854], [2.518, 7.788, 21.782], [0.755, 2.855, 23.597], [4.267, 6.675, 22.069], [6.012, 5.268, 21.583], [0.875, 9.075, 19.027], [4.292, 9.331, 19.253], [7.771, 0.048, 23.534], [6.161, -0.355, 19.355], [4.263, 2.859, 23.595], [0.761, 0.046, 23.54], [4.26, 1.424, 22.07], [8.356, 3.742, 16.829], [0.767, 6.672, 22.075], [9.416, 5.123, 19.576], [7.758, 2.858, 23.593], [9.807, 3.294, 19.017], [4.157, 4.008, 19.841], [2.467, 1.051, 17.772], [4.222, 1.262, 19.852], [9.509, 4.008, 23.17], [1.044, 0.086, 14.079], [7.789, 2.562, 18.437], [2.505, 0.012, 21.585], [9.653, -0.252, 19.45], [3.625, 0.787, 15.112], [10.179, 1.632, 13.878], [2.508, 4.007, 23.17], [2.598, -0.224, 19.452], [6.01, 2.539, 21.775], [0.845, 7.576, 17.37], [4.259, 5.299, 23.536], [0.756, 1.421, 22.068], [4.273, 8.107, 23.597], [5.852, 5.038, 19.478], [0.786, 6.144, 19.981], [6.012, 4.009, 23.164], [7.766, 8.108, 23.595], [6.017, 7.792, 21.774], [7.919, -0.18, 16.473], [0.433, 4.204, 16.776], [9.51, 5.268, 21.589], [2.617, 5.412, 19.487], [6.527, 8.788, 17.595], [9.52, 9.26, 23.166], [9.52, 7.789, 21.782], [7.631, 4.056, 19.804], [2.096, 3.54, 18.72], [7.944, 9.136, 19.62], [0.771, 8.104, 23.602], [5.865, 3.307, 18.21], [3.952, 2.654, 18.397], [0.662, 2.405, 17.843], [7.762, 1.424, 22.064], [6.019, 9.257, 23.165], [7.666, 6.502, 19.686], [9.187, 8.813, 17.28], [6.014, 0.015, 21.583], [7.758, 5.3, 23.542], [7.766, 6.675, 22.069], [4.263, 0.048, 23.538], [2.508, 2.536, 21.785], [9.515, 0.014, 21.579], [2.503, 5.263, 21.587], [1.773, 9.042, 16.372], [0.758, 1.09, 19.867], [4.255, 6.462, 20.023], [9.742, 6.313, 18.016], [0.761, 5.296, 23.547], [2.518, 9.257, 23.17], [7.765, 1.176, 19.993], [9.509, 2.542, 21.777], [8.603, 1.695, 12.607], [4.124, 2.841, 10.865], [5.341, 6.075, 17.759], [4.863, 8.65, 13.37], [3.095, 0.134, 12.126], [9.505, 5.05, 16.068], [5.661, 2.227, 14.533], [4.216, 5.633, 16.367], [7.459, 9.35, 12.972], [9.352, 0.982, 17.846], [9.73, 3.772, 14.247], [2.504, 6.386, 17.597], [3.724, 3.912, 16.609], [6.665, 0.863, 17.72], [10.594, 6.691, 15.706], [8.942, 0.66, 15.098], [1.086, 7.922, 13.757], [7.823, 6.312, 16.607], [7.831, 7.531, 17.968], [2.021, 0.326, 15.679]]}, "run_times": ["melt and quench of 2 cells with the learned potential PET-MAD, 64 runs (164 atoms): 2,164 to 11,485 s each on 4 vCPUs (AMD EPYC, Intel Xeon).", "r²SCAN relaxation, 126 runs (164 atoms): 118 to 1,470 s each on 16 vCPUs (AMD EPYC, Intel Xeon).", "HSE06 single point, 4 runs (164 atoms): 446 to 1,003 s each on 16 vCPUs (AMD EPYC, Intel Xeon)."]}